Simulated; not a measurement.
{"formula": "Sc3HfPt2", "space_group": "Pmc2_1", "property": "relaxed structure and formation energy", "method": {"name": "r²SCAN", "program": "dft", "known_error": "On alloys and other crystals with few anions or none in our tests, it missed measured formation enthalpies by 0.05 eV per atom and volumes by 1.5% on average. Its competing phases and elements may have used any of our builds. Put on one zero, their energies agreed within 0.13 meV per atom in nine of ten, but about one magnetic run in fifty ended in another state."}, "notes": ["A learned potential took the relaxation's first steps, and DFT finished it. No distortion of lower symmetry was looked for, except any that an order of spins or orbitals brings, so the crystal may be unstable against one.", "The values with spin–orbit coupling rest on a further run, with no atom moved. All the others leave it out.", "The hull is built from a list of measured and predicted phases of these elements, in the same method. Most of those were relaxed by a learned potential and then loosely by DFT, which in a few left the potential's cell as it was.", "In our tests the cohesive energies of 22 transition metals missed by 0.4 eV per atom on average, and a compound carries its elements' errors in proportion.", "The states at the Fermi level are averaged over about 0.1 eV.", "A label such as Sc1 counts that element's sites, in the structure's order.", "The formation energy is relative to hcp Sc (ferromagnetic in r²SCAN, unlike the real metal; the moments lower that metal by about 40 meV per Sc atom), hcp Hf and fcc Pt.", "Our list of phases has no other structure of this formula, so none was compared."], "values": {"formation_energy_eV_per_atom": -0.988, "energy_above_hull_meV_per_atom": 36, "cohesive_energy_eV_per_atom": 5.96, "band_gap_eV": 0.0, "states_at_fermi_level_per_eV_per_atom": 0.84, "unenhanced_sommerfeld_coefficient_mJ_per_K2_per_mol_of_atoms": 1.98, "density_g_per_cm3": 9.65, "volume_Å3_per_atom": 20.18, "magnetic_order": "none", "formation_energy_with_spin_orbit_eV_per_atom": -0.99, "band_gap_with_spin_orbit_eV": 0.0, "states_at_fermi_level_with_spin_orbit_per_eV_per_atom": 0.83, "dimensions_of_bonding": 3, "is_polar": true, "nearest_neighbours_Å": {"Hf–Pt": 2.66, "Sc–Pt": 2.67}, "neighbours": {"Sc1": "5 Pt (1 at 2.67, 2 at 2.86 and 2 at 3.39 Å), 8 Sc at 3.14 to 3.49 Å and 2 Hf at 3.65 Å", "Sc2": "4 Pt (1 at 2.70, 1 at 2.72 and 2 at 2.76 Å), 4 Sc (1 at 3.14, 2 at 3.24 and 1 at 3.44 Å) and 4 Hf (2 at 3.21 and 2 at 3.28 Å)", "Sc3": "4 Pt (1 at 2.67, 1 at 2.75 and 2 at 2.81 Å), 2 Hf at 3.15 and 3.46 Å and 6 Sc (2 at 3.21, 2 at 3.24 and 2 at 3.25 Å)", "Hf": "5 Pt (1 at 2.66, 2 at 2.82 and 2 at 3.37 Å), 8 Sc at 3.15 to 3.65 Å and 2 Hf at 3.48 Å", "Pt1": "5 Sc at 2.67 to 2.81 Å and 4 Hf (2 at 2.82 and 2 at 3.37 Å)", "Pt2": "1 Hf at 2.66 Å and 8 Sc (6 at 2.67 to 2.86 and 2 at 3.39 Å)"}, "lowest_mixture_of_other_formulas": [{"formula": "Sc2Pt", "space_group": "Pnma", "share_of_atoms": 0.5, "formation_energy_eV_per_atom": -1.047, "structure_is_from": "the Materials Project"}, {"formula": "ScHfPt", "space_group": "Pnma", "share_of_atoms": 0.5, "formation_energy_eV_per_atom": -1.0, "structure_is_by_analogy": true}], "energy_above_that_mixture_meV_per_atom": 36}, "structure": {"cell": {"a": 4.516, "b": 8.236, "c": 6.51}, "sites": [["Sc", "2a", 0, 0.077, 0], ["Sc", "2a", 0, 0.3266, 0.3646], ["Sc", "2b", 0.5, 0.1693, 0.6604], ["Hf", "2b", 0.5, 0.4247, 0.0212], ["Pt", "2a", 0, 0.3504, 0.7783], ["Pt", "2b", 0.5, 0.1576, 0.2503]], "relaxed_in": "r²SCAN", "before_relaxation": {"source": "a calculated one from the Alexandria database", "space_group": "Pmc2_1", "cell": {"a": 4.529, "b": 8.269, "c": 6.51}, "sites": [["Sc", "2a", 0, 0.0748, 0], ["Sc", "2a", 0, 0.3256, 0.3641], ["Sc", "2b", 0.5, 0.1703, 0.6632], ["Hf", "2b", 0.5, 0.4264, 0.0229], ["Pt", "2a", 0, 0.3508, 0.7803], ["Pt", "2b", 0.5, 0.1573, 0.2499]]}}, "notes_on_the_results": {"notes": ["No lower state came from starting with parallel or opposed spins."]}, "run_times": {"relaxation_and_ground_state": ["The learned potential PET-MAD, first guess at the structure, which DFT may not use (12 atoms): 10 s on 4 vCPUs (Intel Xeon).", "r²SCAN single point, 14 runs (12 atoms): from 31 s (144 k-points, light settings) to 71 s (360 k-points) on 4 vCPUs (AMD EPYC), summing to 12 min.", "r²SCAN single point, 7 runs (12 atoms, 144 k-points, spin-polarised, light settings): 19 to 23 s each on 16 vCPUs (AMD EPYC), summing to 2.5 min.", "r²SCAN relaxation (12 atoms, 168 k-points, 5 steps): 23 s on 16 vCPUs (AMD EPYC).", "r²SCAN single point with band energies (12 atoms, 200 k-points, bands at 176 k-points): 26 s on 16 vCPUs (AMD EPYC).", "r²SCAN single point with density of states (12 atoms, 108 k-points, 864-point k-mesh for the density of states): 23 s on 16 vCPUs (AMD EPYC).", "r²SCAN+SOC single point with density of states (12 atoms, 108 k-points, 864-point k-mesh for the density of states): 67 s on 16 vCPUs (AMD EPYC).", "Together these used 2.1 vCPU-hours."]}}